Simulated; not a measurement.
{"formula": "ThTiPt4Al2", "space_group": "R-3m", "property": "electric field gradients and quadrupole couplings", "method": {"name": "r²SCAN", "program": "dft", "known_error": "These runs use's own PAW data, which differ from the ground state's."}, "notes": ["The gradients are for atoms at rest. Vzz is the tensor's principal value of largest size. A coupling is the size of eQVzz/h, for the isotope's tabulated quadrupole moment Q (Stone, IAEA, INDC(NDS)-0833, 2021). A site's number counts its element's sites in the structure's order.", "Spin–orbit coupling is left out, which can move the gradients at and beside Th and Pt. In our tests it moved some heavy elements' by next to nothing, and Bi's in Bi₂Se₃ by over half."], "caution": "Some of these results are doubtful; see the notes after them.", "values": {"sites": {"Th": {"Vzz_1e21_V_per_m2": -3.74, "asymmetry": 0.0, "isotope": "229Th", "quadrupole_coupling_size_MHz": 282, "highest_NQR_line_MHz": 84.5}, "Ti": {"Vzz_1e21_V_per_m2": 2.13, "asymmetry": 0.0, "isotope": "49Ti", "quadrupole_coupling_size_MHz": 12.7, "highest_NQR_line_MHz": 2.73}, "Pt1": {"Vzz_1e21_V_per_m2": 1.17, "asymmetry": 0.0, "Vzz_axis": "along c (towards a neighbouring Al)"}, "Pt2": {"Vzz_1e21_V_per_m2": 7.6, "asymmetry": 0.0, "Vzz_axis": "along c (towards a neighbouring Ti)"}, "Al": {"Vzz_1e21_V_per_m2": 1.32, "asymmetry": 0.0, "isotope": "27Al", "quadrupole_coupling_size_MHz": 4.67, "highest_NQR_line_MHz": 1.4}}}, "structure": {"cell": {"a": 4.331, "c": 26.132}, "sites": [["Th", "3a", 0, 0, 0], ["Ti", "3b", 0, 0, 0.5], ["Pt", "6c", 0, 0, 0.1352], ["Pt", "6c", 0, 0, 0.4007], ["Al", "6c", 0, 0, 0.2382]], "relaxed_in": "r²SCAN", "starting_structure": "a calculated one from the Alexandria database"}, "ground_state": {"method": "r²SCAN", "program": "dft", "energy_above_hull_meV_per_atom": 0, "magnetic_order": "none"}, "notes_on_the_results": {"notes": ["By Löwdin's projections in the DFT code, Pt1's d orbitals hold 8.97 electrons, and dxy + dx²−y² − (dxz + dyz)/2 − dz² is −0.05, with z along the axis of Vzz; Pt2's d orbitals hold 8.94 electrons, and dxy + dx²−y² − (dxz + dyz)/2 − dz² is −0.02, with z along the axis of Vzz. These counts move charge from anions to cations, so they compare only between sites with like neighbours, and to about 0.03 electron. A positive imbalance makes Vzz more positive, but uneven p orbitals, which aren't counted, often outweigh it.", "The gradient at Pt1 and Pt2 is what is left of large parts that cancel.", "At Th, Ti and Al, a coarser mesh of k-points may change the gradient by up to a quarter, or by 0.04 × 10²¹ V/m² where it is small.", "We haven't compared a gradient at Th, Pt1 and Pt2 with measurement, so the known error doesn't cover it."]}, "run_times": {"this_property": ["r²SCAN single point with electric field gradients (8 atoms, 3,200 k-points): 2.8 min on 4 vCPUs (Intel Xeon).", "r²SCAN single point with electric field gradients on a coarser k-mesh as a check (8 atoms, 1,350 k-points): 30 s on 4 vCPUs (Intel Xeon).", "r²SCAN single point (8 atoms, 722 k-points): 27 s on 4 vCPUs (Intel Xeon).", "Together these used 15 vCPU-minutes."]}}